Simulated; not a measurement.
{"formula": "CaSc3(BO3)4", "space_group": "R32", "property": "surface energy and work function", "of": {"face": "(1 1 -2 0)", "terminations": ["O, with 2 O at 0.20 Å and Sc at 0.42 Å beneath it as cut", "4 O, with 2 Sc at 0.22 Å beneath it as cut"]}, "method": {"name": "r²SCAN on a slab", "program": "dft", "known_error": "In our r²SCAN tests on four faces of Fe and Ni, work functions were 0.25 to 1.0 eV too low, and Fe's mean surface energy matched measurement; other magnets' are untested."}, "notes": ["The slab was started in the crystal's magnetic order, and no other was tried at the face.", "The surface stress is rough: in our test on one face of a metal, it went from 0.8 to 1.9 N/m with the mesh and the thickness.", "The cut breaks 13.3 Sc–O (2.12 to 2.13 Å) and 4.4 Ca–O (2.46 Å) bonds per nm², for the two new faces together.", "The slab's two sides differ, so its energy and stress are their means, and any pair of numbers is in the order of the terminations.", "The slab is bare and stoichiometric. A learned potential (PET-OMat) chose its cut and starting positions, from which r²SCAN relaxed it, with its middle held. A reconstruction may have been missed, and no other thickness was tried.", "The remaining notes are on the crystal's structure and ground state.", "Without a U, r²SCAN can turn an insulating oxide or halide with moments into a metal.", "r²SCAN can give a metal moments that are too large, or that the real one lacks, and can choose the wrong order."], "caution": "The crystal's structure or ground state is in some doubt; see the notes after the results.", "structure": {"cell": {"a": 9.787, "c": 7.964}, "sites": [["Ca", "3a", 0, 0, 0], ["Sc", "9d", 0.5478, 0, 0], ["B", "3b", 0, 0, 0.5], ["B", "9e", 0.4501, 0, 0.5], ["O", "9e", 0.5906, 0, 0.5], ["O", "9e", 0.86, 0, 0.5], ["O", "18f", 0.0199, 0.2119, 0.1825]], "relaxed_in": "r²SCAN", "starting_structure": "a calculated one from the Alexandria database", "slab": {"atoms": 60, "thickness_A": 14.7, "surface_cell": {"a": 6.24, "b": 7.75, "gamma": 111.6}}}, "values": {"mean_surface_energy_J_per_m2": 1.08, "work_function_eV": [6.64, 6.62], "mean_tensile_surface_stress_averaged_over_directions_N_per_m": 0.5, "outer_atoms_move_out_from_slab_middle_A": [{"O": 0.01}, {"O": {"least": 0.01, "greatest": 0.18}}]}, "ground_state": {"method": "r²SCAN", "program": "dft", "energy_above_hull_meV_per_atom": 54, "magnetic_order": "ferromagnetic", "kind_of_order_is_decided_in_this_method": false}, "notes_on_the_results": {"notes": ["The remaining notes are on the crystal's structure and ground state.", "The magnetic order is undecided, since the lowest states are too close to rank with confidence.", "The ground state's Fermi level lies about 0.2 eV below a gap of about 5.0 eV, with 1 hole between them for every 20 atoms. A functional without exact exchange, or a high symmetry, can spread out a carrier that the real crystal traps."]}, "run_times": {"this_property": ["The learned potential PET-OMat, first guess at the structure, which DFT may not use (20 atoms): 7 s on 4 vCPUs (AMD EPYC).", "The learned potential PET-OMat, screening and relaxations of candidate slabs, 4 runs: from 1.8 min (at most 96 atoms, 1 face) to 15 min (at most 200 atoms, 6 faces) on 16 vCPUs (AMD EPYC), summing to 26 min.", "r²SCAN relaxation in a fixed cell, 5 runs (spin-polarised, cell with vacuum): from 3.4 min (60 atoms, 30 k-points, 7 steps) to 19 min (80 atoms, 20 k-points, 10 steps) on 16 vCPUs (Intel Xeon), summing to 37 min.", "r²SCAN single point, 9 runs (spin-polarised): from 98 s (40 atoms, 81 k-points, cell with vacuum) to 13 min (80 atoms, 42 k-points, cell with vacuum) on 16 vCPUs, summing to 48 min.", "r²SCAN single point with band energies, 2 runs (bands at 17 k-points, spin-polarised, cell with vacuum): 6.2 min (60 atoms, 54 k-points) and 11 min (80 atoms, 42 k-points) on 16 vCPUs (Intel Xeon).", "Together these used 34 vCPU-hours.", "These runs were for 5 cuts of its faces together."]}}